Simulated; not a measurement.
{"material": "amorphous Ba₀.₆Si₀.₄O₁.₂N₀.₁₃ on GaSb", "family": "amorphous insulators on silicon, germanium and other cubic channels", "design": {"channel": "GaSb", "host": "Ba", "guest": "Si", "share": 0.4, "nitrogen": 0.1}, "what": "one periodic stack of amorphous Ba₀.₆Si₀.₄O₁.₂N₀.₁₃ and GaSb(001), with two interfaces", "formula": "Ba39Ga48N10O88Sb40Si26", "method": "A stack is periodic, with two abrupt interfaces on GaSb(001), and has no native oxide, interlayer, hydrogen or fixed charge. Both of the channel's faces end in Ga. The insulator has just enough extra anions to take the electrons of the faces' cut bonds. The insulator was melted and quenched between the faces by the learned potential PET-MAD, with every mass set to 25 u, under restraints that keep the channel whole, its back bonds free of anions, the anions apart and the film unpolarised. Then r²SCAN relaxed it for up to about eight steps at one k-point, with the channel's inner planes held, and lined up the two sides by the potentials at their atoms. The insulator's edges are medians over 6 cells of the glass alone, which PET-MAD quenched and r²SCAN relaxed. They are from PBE0 with 1/ε∞ of exact exchange, in one snapshot of PET-MAD's zero-point and 300 K vibrations. The channel's edges are HSE06's at r²SCAN's lattice, with the valence edge raised as spin–orbit coupling raises r²SCAN's. The code is our DFT code, but for the channel's lattice and spin–orbit shift and the glass's ε∞, which are VASP's.", "check_against_measurements": {"summary": "This method failed its check, against internal photoemission from one group on 12 channels and photoemission from seven groups on silicon. Between channels, a change in the insulator's conduction edge over the channel's valence edge was 0.68 eV off (root mean square), where 0.5 was allowed and predicting no change gives 0.70. A change of insulator was 0.69 eV off for electrons, against 0.64, and 0.87 for holes, against 0.92. Without silica, both were about twice as far off as predicting no change. Against internal photoemission, the conduction edges of insulators other than silica lay 0.5 eV too low on silicon, on average, and 0.5 eV too high on germanium. Barriers for holes were 0.7 eV too high on average, and Al₂O₃'s and HfO₂'s on silicon 0.9 to 2.3 eV too high. Nine of the alloy channels weren't compared, SiGe among them. The channel's gap, which the barrier for electrons subtracts, is unchecked, as are the density, the permittivity and the bonds.", "properties": {}}, "caveats": ["The potential feels no long-range field, and it sets where the ions near the interface end up, and so the interface's dipole. Melting eight pairs again in r²SCAN moved their mean barriers by up to 0.7 eV, and the standard errors leave that out.", "A stack has a gap if r²SCAN gives it over 0.3 eV at its one k-point. The others are averaged in, and the mean is unsound if they are the majority.", "By our own rule, a cell is partly crystallised if its cations' strongest Bragg peak is over half a perfect crystal's. Glassy ones have 0.15 to 0.4 of it, and some lie between.", "The hybrid's gaps of these glasses can miss those of real films by about 2 eV either way. Silica's is 9.9 eV against a measured 8.9 (Afanas'ev and Stesmans, 2000)."], "this_stack": {"electron_barrier_ev": 2.308, "hole_barrier_ev": 2.361, "r2scan_gap_at_one_k_point_ev": 0.225}, "mean_of_all_stacks": {"electron_barrier_ev": 2.259, "hole_barrier_ev": 2.406, "percent_with_a_gap": 60.0}, "partly_crystallised": false, "strongest_bragg_peak_of_the_cations": 0.136, "mean_atom_of_the_channel_faces": {"bonds_to_insulator_anions": 1.688, "bonds_to_insulator_cations": 0.0, "bonds_along_the_face": 0.0, "share_with_under_four_bonds": 0.312}, "largest_force_left_ev_angstrom": 0.39, "quench_ps": 13.8, "structure_from_learned_potential": {"lattice_angstrom": [[12.272, 0.0, 0.0], [0.0, 12.272, 0.0], [0.0, 0.0, 38.602]], "sites_fractional": [["Ga", 0.0321, 0.0206, 0.4014], ["Ga", 0.2146, 0.2, 0.382], ["Ga", 0.0364, 0.5046, 0.3954], ["Ga", 0.2097, 0.7203, 0.3969], ["Ga", 0.5382, 0.029, 0.426], ["Ga", 0.7068, 0.2158, 0.3927], ["Ga", 0.5112, 0.5285, 0.399], ["Ga", 0.7255, 0.7271, 0.3953], ["Sb", 0.1288, 0.3711, 0.3523], ["Sb", 0.3949, 0.1105, 0.3615], ["Sb", 0.1225, 0.877, 0.3569], ["Sb", 0.3701, 0.6286, 0.3574], ["Sb", 0.6163, 0.3786, 0.3587], ["Sb", 0.8734, 0.1178, 0.3611], ["Sb", 0.6195, 0.8861, 0.3628], ["Sb", 0.8767, 0.6162, 0.3587], ["Ga", 0.9923, 0.2452, 0.318], ["Ga", 0.2555, 0.0, 0.3194], ["Ga", 0.9952, 0.7477, 0.3192], ["Ga", 0.2555, 0.5026, 0.3168], ["Ga", 0.4954, 0.247, 0.3188], ["Ga", 0.7461, 0.9938, 0.3196], ["Ga", 0.5027, 0.7564, 0.3207], ["Ga", 0.7502, 0.4991, 0.3187], ["Sb", 0.125, 0.125, 0.2782], ["Sb", 0.375, 0.375, 0.2782], ["Sb", 0.125, 0.625, 0.2782], ["Sb", 0.375, 0.875, 0.2782], ["Sb", 0.625, 0.125, 0.2782], ["Sb", 0.875, 0.375, 0.2782], ["Sb", 0.625, 0.625, 0.2782], ["Sb", 0.875, 0.875, 0.2782], ["Ga", 0.0, 0.0, 0.2384], ["Ga", 0.25, 0.25, 0.2384], ["Ga", 0.0, 0.5, 0.2384], ["Ga", 0.25, 0.75, 0.2384], ["Ga", 0.5, 0.0, 0.2384], ["Ga", 0.75, 0.25, 0.2384], ["Ga", 0.5, 0.5, 0.2384], ["Ga", 0.75, 0.75, 0.2384], ["Sb", 0.125, 0.375, 0.1987], ["Sb", 0.375, 0.125, 0.1987], ["Sb", 0.125, 0.875, 0.1987], ["Sb", 0.375, 0.625, 0.1987], ["Sb", 0.625, 0.375, 0.1987], ["Sb", 0.875, 0.125, 0.1987], ["Sb", 0.625, 0.875, 0.1987], ["Sb", 0.875, 0.625, 0.1987], ["Ga", 0.0, 0.25, 0.159], ["Ga", 0.25, 0.0, 0.159], ["Ga", 0.0, 0.75, 0.159], ["Ga", 0.25, 0.5, 0.159], ["Ga", 0.5, 0.25, 0.159], ["Ga", 0.75, 0.0, 0.159], ["Ga", 0.5, 0.75, 0.159], ["Ga", 0.75, 0.5, 0.159], ["Sb", 0.125, 0.125, 0.1192], ["Sb", 0.375, 0.375, 0.1192], ["Sb", 0.125, 0.625, 0.1192], ["Sb", 0.375, 0.875, 0.1192], ["Sb", 0.625, 0.125, 0.1192], ["Sb", 0.875, 0.375, 0.1192], ["Sb", 0.625, 0.625, 0.1192], ["Sb", 0.875, 0.875, 0.1192], ["Ga", 0.9998, 0.0004, 0.08], ["Ga", 0.2505, 0.2518, 0.0769], ["Ga", 0.0043, 0.4973, 0.0789], ["Ga", 0.2503, 0.7494, 0.0792], ["Ga", 0.4984, 0.003, 0.0783], ["Ga", 0.7461, 0.2523, 0.0804], ["Ga", 0.5014, 0.4979, 0.0784], ["Ga", 0.7522, 0.7479, 0.0785], ["Sb", 0.1314, 0.3824, 0.0351], ["Sb", 0.3767, 0.1258, 0.0353], ["Sb", 0.1287, 0.8812, 0.0407], ["Sb", 0.3778, 0.6264, 0.0391], ["Sb", 0.6278, 0.3723, 0.0374], ["Sb", 0.8798, 0.1369, 0.042], ["Sb", 0.6251, 0.8757, 0.0381], ["Sb", 0.8796, 0.6206, 0.0398], ["Ga", 0.9852, 0.2727, 0.9982], ["Ga", 0.2734, 0.973, 0.9975], ["Ga", 0.0237, 0.7394, 0.0024], ["Ga", 0.2312, 0.5416, 0.9957], ["Ga", 0.5076, 0.2469, 0.995], ["Ga", 0.7615, 0.0072, 0.0042], ["Ga", 0.4774, 0.7662, 0.9969], ["Ga", 0.7801, 0.4703, 0.9982], ["O", 0.6396, 0.1258, 0.5024], ["Ba", 0.5783, 0.1473, 0.6493], ["O", 0.9342, 0.6548, 0.7325], ["O", 0.0668, 0.5271, 0.7678], ["Ba", 0.3745, 0.1303, 0.763], ["O", 0.312, 0.8926, 0.6996], ["Ba", 0.9868, 0.994, 0.5994], ["N", 0.163, 0.1172, 0.6191], ["O", 0.2378, 0.3267, 0.4851], ["Si", 0.811, 0.7125, 0.8701], ["O", 0.9278, 0.7523, 0.5186], ["O", 0.5147, 0.7145, 0.9544], ["Si", 0.5719, 0.3106, 0.7386], ["Si", 0.7527, 0.4279, 0.494], ["Si", 0.5251, 0.2376, 0.9083], ["Si", 0.191, 0.3759, 0.5216], ["O", 0.3646, 0.5541, 0.8892], ["O", 0.4599, 0.4822, 0.4412], ["Ba", 0.0241, 0.4545, 0.8554], ["Ba", 0.4521, 0.4232, 0.5782], ["O", 0.1258, 0.12, 0.8904], ["Ba", 0.1408, 0.3565, 0.6125], ["Ba", 0.0111, 0.9838, 0.9403], ["Ba", 0.019, 0.259, 0.4591], ["Ba", 0.2334, 0.9497, 0.4479], ["Ba", 0.9381, 0.6298, 0.4591], ["Ba", 0.2832, 0.7754, 0.9333], ["Ba", 0.7795, 0.6412, 0.6303], ["O", 0.1227, 0.096, 0.7722], ["O", 0.7348, 0.2562, 0.6227], ["O", 0.3719, 0.8656, 0.9883], ["Si", 0.6569, 0.8178, 0.7604], ["Ba", 0.3588, 0.0166, 0.8533], ["Si", 0.9855, 0.6356, 0.7713], ["O", 0.3205, 0.6731, 0.6509], ["O", 0.9167, 0.0748, 0.8839], ["Ba", 0.2012, 0.8375, 0.6423], ["Ba", 0.6237, 0.8676, 0.582], ["O", 0.7334, 0.5387, 0.9596], ["O", 0.3576, 0.0036, 0.6392], ["Ba", 0.3535, 0.351, 0.8506], ["O", 0.0982, 0.8438, 0.5882], ["O", 0.2806, 0.7643, 0.4368], ["O", 0.2342, 0.4741, 0.6639], ["O", 0.4826, 0.2407, 0.5327], ["O", 0.2507, 0.1929, 0.8178], ["O", 0.4131, 0.1808, 0.8932], ["O", 0.5641, 0.0696, 0.5668], ["Ba", 0.3398, 0.3273, 0.6978], ["O", 0.0206, 0.9456, 0.4423], ["Ba", 0.7673, 0.4815, 0.7244], ["N", 0.6957, 0.926, 0.7835], ["Ba", 0.6172, 0.6652, 0.473], ["O", 0.6858, 0.8452, 0.718], ["Ba", 0.9055, 0.9641, 0.8165], ["O", 0.3588, 0.2226, 0.6285], ["O", 0.204, 0.4817, 0.8181], ["O", 0.9523, 0.7739, 0.9625], ["O", 0.9841, 0.4338, 0.4331], ["O", 0.7317, 0.6691, 0.8367], ["O", 0.2149, 0.3935, 0.8989], ["N", 0.6392, 0.1583, 0.4322], ["O", 0.5243, 0.2052, 0.7175], ["Si", 0.3991, 0.8087, 0.774], ["O", 0.3338, 0.8208, 0.8727], ["O", 0.2915, 0.5227, 0.6007], ["Ba", 0.8432, 0.9247, 0.4738], ["O", 0.8846, 0.5855, 0.7948], ["O", 0.0979, 0.318, 0.7891], ["Si", 0.6297, 0.9999, 0.8147], ["Ba", 0.7222, 0.9773, 0.893], ["O", 0.7347, 0.4395, 0.5847], ["Ba", 0.6815, 0.0735, 0.7331], ["Si", 0.9575, 0.7086, 0.6933], ["O", 0.7127, 0.7975, 0.5213], ["O", 0.4324, 0.585, 0.7079], ["O", 0.7302, 0.072, 0.8321], ["O", 0.5681, 0.9292, 0.8453], ["Ba", 0.2314, 0.209, 0.9371], ["O", 0.8711, 0.8249, 0.8601], ["N", 0.2915, 0.1177, 0.6889], ["O", 0.6989, 0.2893, 0.7502], ["N", 0.114, 0.6186, 0.4139], ["N", 0.1377, 0.1258, 0.4139], ["Ba", 0.4515, 0.2941, 0.4672], ["O", 0.7008, 0.3161, 0.4779], ["Si", 0.7492, 0.8723, 0.6803], ["Si", 0.369, 0.0027, 0.6842], ["O", 0.684, 0.2521, 0.5559], ["Ba", 0.3267, 0.1308, 0.5679], ["O", 0.7353, 0.7102, 0.7682], ["O", 0.6344, 0.1638, 0.9049], ["O", 0.1272, 0.6424, 0.9843], ["O", 0.1857, 0.5079, 0.5186], ["N", 0.5255, 0.7766, 0.7626], ["O", 0.8683, 0.406, 0.5144], ["O", 0.4462, 0.4871, 0.649], ["Ba", 0.5263, 0.4984, 0.9369], ["Si", 0.2744, 0.1242, 0.6441], ["O", 0.8887, 0.2899, 0.5716], ["O", 0.4973, 0.9979, 0.6926], ["O", 0.8238, 0.8131, 0.5792], ["O", 0.8619, 0.7982, 0.6822], ["O", 0.9678, 0.2824, 0.8831], ["N", 0.5633, 0.4146, 0.7101], ["Si", 0.8186, 0.7503, 0.5421], ["O", 0.7963, 0.6179, 0.552], ["Si", 0.2544, 0.5149, 0.91], ["Ba", 0.2037, 0.698, 0.8357], ["Ba", 0.4646, 0.5431, 0.7706], ["O", 0.8344, 0.1429, 0.4697], ["O", 0.8923, 0.6138, 0.8807], ["Si", 0.7611, 0.3052, 0.5862], ["O", 0.1539, 0.599, 0.9019], ["O", 0.9432, 0.6077, 0.6674], ["Si", 0.3202, 0.5459, 0.641], ["Ba", 0.9737, 0.5709, 0.9399], ["O", 0.2517, 0.4275, 0.7515], ["O", 0.0731, 0.7713, 0.695], ["Si", 0.0135, 0.161, 0.8732], ["O", 0.996, 0.4744, 0.5715], ["O", 0.7878, 0.9973, 0.9595], ["Si", 0.9531, 0.3801, 0.5469], ["O", 0.2568, 0.3278, 0.5549], ["O", 0.5467, 0.0932, 0.7993], ["O", 0.6799, 0.515, 0.7898], ["O", 0.6109, 0.6356, 0.408], ["N", 0.3067, 0.7122, 0.7754], ["Ba", 0.2204, 0.6181, 0.7166], ["O", 0.4968, 0.3265, 0.7739], ["Si", 0.1287, 0.1886, 0.8016], ["O", 0.6757, 0.8254, 0.6482], ["O", 0.2142, 0.9928, 0.9554], ["O", 0.6597, 0.4744, 0.5219], ["Si", 0.1612, 0.4355, 0.7812], ["O", 0.7147, 0.7431, 0.8981], ["Ba", 0.5214, 0.7359, 0.8666], ["O", 0.357, 0.9297, 0.783], ["Ba", 0.0903, 0.6591, 0.5603], ["Ba", 0.2647, 0.5546, 0.458], ["O", 0.0302, 0.1588, 0.8299], ["O", 0.2909, 0.5158, 0.9521], ["O", 0.7639, 0.5218, 0.4664], ["Ba", 0.7336, 0.745, 0.962], ["O", 0.7753, 0.7636, 0.4387], ["O", 0.6279, 0.5888, 0.6742], ["Si", 0.5224, 0.5175, 0.6851], ["Si", 0.7534, 0.6186, 0.7985], ["Ba", 0.6534, 0.2716, 0.8216], ["O", 0.7673, 0.0005, 0.6766], ["O", 0.5908, 0.5995, 0.5737], ["Si", 0.5914, 0.1691, 0.5407], ["Ba", 0.1594, 0.9034, 0.7476], ["N", 0.5034, 0.2816, 0.9507], ["O", 0.8868, 0.3766, 0.9806], ["O", 0.0158, 0.1869, 0.9619], ["Si", 0.6927, 0.5369, 0.5583], ["O", 0.0434, 0.7417, 0.7862], ["Si", 0.7115, 0.1829, 0.4707], ["Ba", 0.4977, 0.7754, 0.6871], ["O", 0.5449, 0.3487, 0.8842], ["O", 0.0601, 0.3251, 0.527], ["Ba", 0.8207, 0.2356, 0.9297]]}, "structure_after_r2scan": {"lattice_angstrom": [[12.272, 0.0, 0.0], [0.0, 12.272, 0.0], [0.0, 0.0, 38.602]], "sites_fractional": [["Ga", 0.0277, 0.0185, 0.4029], ["Ga", 0.2125, 0.1972, 0.3839], ["Ga", 0.0373, 0.5005, 0.3958], ["Ga", 0.2071, 0.7221, 0.3985], ["Ga", 0.5324, 0.0352, 0.4245], ["Ga", 0.7079, 0.2177, 0.3918], ["Ga", 0.5097, 0.5277, 0.4], ["Ga", 0.7235, 0.7263, 0.3966], ["Sb", 0.1318, 0.3693, 0.3521], ["Sb", 0.3937, 0.1107, 0.3603], ["Sb", 0.1205, 0.8765, 0.3575], ["Sb", 0.3685, 0.6303, 0.3584], ["Sb", 0.6154, 0.3796, 0.3588], ["Sb", 0.8737, 0.1179, 0.3613], ["Sb", 0.618, 0.8861, 0.3621], ["Sb", 0.8756, 0.6183, 0.3585], ["Ga", 0.9926, 0.2444, 0.3183], ["Ga", 0.253, 0.9984, 0.3194], ["Ga", 0.9954, 0.7478, 0.3191], ["Ga", 0.2568, 0.5042, 0.3171], ["Ga", 0.4957, 0.2483, 0.3187], ["Ga", 0.7464, 0.9942, 0.3197], ["Ga", 0.5014, 0.7548, 0.3206], ["Ga", 0.7502, 0.499, 0.3189], ["Sb", 0.125, 0.125, 0.2782], ["Sb", 0.375, 0.375, 0.2782], ["Sb", 0.125, 0.625, 0.2782], ["Sb", 0.375, 0.875, 0.2782], ["Sb", 0.625, 0.125, 0.2782], ["Sb", 0.875, 0.375, 0.2782], ["Sb", 0.625, 0.625, 0.2782], ["Sb", 0.875, 0.875, 0.2782], ["Ga", 0.0, 0.0, 0.2384], ["Ga", 0.25, 0.25, 0.2384], ["Ga", 0.0, 0.5, 0.2384], ["Ga", 0.25, 0.75, 0.2384], ["Ga", 0.5, 0.0, 0.2384], ["Ga", 0.75, 0.25, 0.2384], ["Ga", 0.5, 0.5, 0.2384], ["Ga", 0.75, 0.75, 0.2384], ["Sb", 0.125, 0.375, 0.1987], ["Sb", 0.375, 0.125, 0.1987], ["Sb", 0.125, 0.875, 0.1987], ["Sb", 0.375, 0.625, 0.1987], ["Sb", 0.625, 0.375, 0.1987], ["Sb", 0.875, 0.125, 0.1987], ["Sb", 0.625, 0.875, 0.1987], ["Sb", 0.875, 0.625, 0.1987], ["Ga", 0.0, 0.25, 0.159], ["Ga", 0.25, 0.0, 0.159], ["Ga", 0.0, 0.75, 0.159], ["Ga", 0.25, 0.5, 0.159], ["Ga", 0.5, 0.25, 0.159], ["Ga", 0.75, 0.0, 0.159], ["Ga", 0.5, 0.75, 0.159], ["Ga", 0.75, 0.5, 0.159], ["Sb", 0.125, 0.125, 0.1192], ["Sb", 0.375, 0.375, 0.1192], ["Sb", 0.125, 0.625, 0.1192], ["Sb", 0.375, 0.875, 0.1192], ["Sb", 0.625, 0.125, 0.1192], ["Sb", 0.875, 0.375, 0.1192], ["Sb", 0.625, 0.625, 0.1192], ["Sb", 0.875, 0.875, 0.1192], ["Ga", 0.0002, 0.0005, 0.0803], ["Ga", 0.2525, 0.2501, 0.0767], ["Ga", 0.0054, 0.4954, 0.0791], ["Ga", 0.2492, 0.7503, 0.0799], ["Ga", 0.4975, 0.0039, 0.078], ["Ga", 0.7457, 0.2519, 0.0805], ["Ga", 0.502, 0.497, 0.0786], ["Ga", 0.7526, 0.7469, 0.0792], ["Sb", 0.1337, 0.3817, 0.0356], ["Sb", 0.3727, 0.1217, 0.0341], ["Sb", 0.1268, 0.879, 0.0412], ["Sb", 0.3757, 0.626, 0.0408], ["Sb", 0.6268, 0.3713, 0.0374], ["Sb", 0.8817, 0.1372, 0.0428], ["Sb", 0.6261, 0.8745, 0.0392], ["Sb", 0.8768, 0.6171, 0.041], ["Ga", 0.988, 0.27, 0.9989], ["Ga", 0.2676, 0.9642, 0.9961], ["Ga", 0.0187, 0.7372, 0.004], ["Ga", 0.2297, 0.545, 0.9968], ["Ga", 0.5032, 0.2491, 0.995], ["Ga", 0.7625, 0.007, 0.0055], ["Ga", 0.4771, 0.7656, 0.0], ["Ga", 0.7793, 0.4689, 0.9985], ["O", 0.6277, 0.1204, 0.4985], ["Ba", 0.6046, 0.1278, 0.6588], ["O", 0.9366, 0.6672, 0.7342], ["O", 0.0596, 0.5294, 0.7684], ["Ba", 0.4197, 0.1086, 0.7567], ["O", 0.2865, 0.9017, 0.6976], ["Ba", 0.9972, 0.0244, 0.5996], ["N", 0.1616, 0.1393, 0.6172], ["O", 0.2404, 0.3348, 0.4848], ["Si", 0.8238, 0.7403, 0.8752], ["O", 0.9112, 0.7449, 0.5184], ["O", 0.5146, 0.707, 0.9587], ["Si", 0.5977, 0.3109, 0.7406], ["Si", 0.7488, 0.4202, 0.4942], ["Si", 0.5157, 0.239, 0.9078], ["Si", 0.1893, 0.3806, 0.5211], ["O", 0.3565, 0.5609, 0.8895], ["O", 0.4619, 0.4893, 0.4434], ["Ba", 0.9974, 0.468, 0.8524], ["Ba", 0.4541, 0.4024, 0.5858], ["O", 0.136, 0.1489, 0.8857], ["Ba", 0.142, 0.3662, 0.6129], ["Ba", 0.0026, 0.9673, 0.9367], ["Ba", 0.0106, 0.2565, 0.459], ["Ba", 0.2255, 0.9488, 0.451], ["Ba", 0.9307, 0.6244, 0.4591], ["Ba", 0.3063, 0.7669, 0.9314], ["Ba", 0.7652, 0.653, 0.6316], ["O", 0.0407, 0.0896, 0.7722], ["O", 0.7513, 0.2241, 0.6197], ["O", 0.3751, 0.8655, 0.9883], ["Si", 0.6537, 0.8346, 0.7613], ["Ba", 0.3675, 0.0087, 0.8499], ["Si", 0.9835, 0.6402, 0.7729], ["O", 0.3253, 0.6748, 0.654], ["O", 0.9255, 0.0909, 0.8852], ["Ba", 0.1951, 0.8315, 0.6401], ["Ba", 0.616, 0.8701, 0.5822], ["O", 0.7341, 0.5329, 0.959], ["O", 0.3411, 0.0082, 0.6375], ["Ba", 0.3156, 0.3136, 0.851], ["O", 0.0957, 0.859, 0.5846], ["O", 0.2746, 0.7657, 0.439], ["O", 0.2375, 0.4776, 0.6674], ["O", 0.4849, 0.2407, 0.5336], ["O", 0.2267, 0.1665, 0.8032], ["O", 0.4114, 0.1647, 0.8952], ["O", 0.5531, 0.0554, 0.5613], ["Ba", 0.3411, 0.3349, 0.7027], ["O", 0.0148, 0.9439, 0.4437], ["Ba", 0.7726, 0.5103, 0.7261], ["N", 0.6976, 0.9456, 0.7822], ["Ba", 0.609, 0.6559, 0.4734], ["O", 0.6716, 0.855, 0.7189], ["Ba", 0.9141, 0.9717, 0.8242], ["O", 0.3639, 0.2283, 0.6252], ["O", 0.1837, 0.4597, 0.8196], ["O", 0.9445, 0.771, 0.9649], ["O", 0.979, 0.4314, 0.4326], ["O", 0.7762, 0.7354, 0.8342], ["O", 0.2275, 0.3842, 0.9045], ["N", 0.6378, 0.1565, 0.4299], ["O", 0.5945, 0.189, 0.7226], ["Si", 0.3935, 0.8051, 0.7764], ["O", 0.3488, 0.8144, 0.8693], ["O", 0.2995, 0.5211, 0.6042], ["Ba", 0.8367, 0.9197, 0.4756], ["O", 0.8753, 0.59, 0.7936], ["O", 0.0845, 0.3132, 0.7786], ["Si", 0.6367, 0.0099, 0.8161], ["Ba", 0.7156, 0.9911, 0.8956], ["O", 0.7384, 0.4141, 0.584], ["Ba", 0.7841, 0.1139, 0.7445], ["Si", 0.9506, 0.7175, 0.6942], ["O", 0.6956, 0.7828, 0.523], ["O", 0.4364, 0.5811, 0.7127], ["O", 0.7381, 0.0826, 0.8323], ["O", 0.5831, 0.93, 0.846], ["Ba", 0.2318, 0.1991, 0.9399], ["O", 0.8947, 0.8513, 0.8787], ["N", 0.2883, 0.1321, 0.6868], ["O", 0.7202, 0.3232, 0.7578], ["N", 0.1129, 0.6161, 0.4139], ["N", 0.1348, 0.1227, 0.4153], ["Ba", 0.4545, 0.3005, 0.4697], ["O", 0.6975, 0.3106, 0.4766], ["Si", 0.7437, 0.8862, 0.684], ["Si", 0.3497, 0.0081, 0.6821], ["O", 0.693, 0.2264, 0.5532], ["Ba", 0.3218, 0.1337, 0.5657], ["O", 0.7334, 0.7245, 0.7676], ["O", 0.6352, 0.1838, 0.9018], ["O", 0.1224, 0.6416, 0.9861], ["O", 0.1742, 0.5124, 0.5184], ["N", 0.5249, 0.7886, 0.7682], ["O", 0.8661, 0.3961, 0.5134], ["O", 0.4492, 0.4872, 0.6534], ["Ba", 0.52, 0.4998, 0.9343], ["Si", 0.2747, 0.1381, 0.6419], ["O", 0.8959, 0.2735, 0.5685], ["O", 0.4747, 0.9985, 0.6939], ["O", 0.8114, 0.7967, 0.5801], ["O", 0.8522, 0.8063, 0.6857], ["O", 0.9638, 0.3011, 0.8862], ["N", 0.5724, 0.4085, 0.7106], ["Si", 0.8034, 0.7363, 0.5427], ["O", 0.7912, 0.6027, 0.5524], ["Si", 0.2523, 0.5119, 0.9109], ["Ba", 0.213, 0.685, 0.8383], ["Ba", 0.4656, 0.5361, 0.7752], ["O", 0.829, 0.1365, 0.4696], ["O", 0.8874, 0.6283, 0.8837], ["Si", 0.7683, 0.2812, 0.5837], ["O", 0.1439, 0.5835, 0.9009], ["O", 0.9263, 0.6142, 0.6698], ["Si", 0.3253, 0.5468, 0.6443], ["Ba", 0.9737, 0.5659, 0.9412], ["O", 0.2492, 0.4379, 0.7531], ["O", 0.0673, 0.777, 0.6934], ["Si", 0.0149, 0.1838, 0.8735], ["O", 0.9917, 0.4677, 0.5703], ["O", 0.7841, 0.9989, 0.9606], ["Si", 0.9533, 0.3723, 0.5454], ["O", 0.2561, 0.3351, 0.5544], ["O", 0.5407, 0.1014, 0.8082], ["O", 0.6602, 0.5661, 0.8088], ["O", 0.6089, 0.6356, 0.4072], ["N", 0.3132, 0.6986, 0.7786], ["Ba", 0.2199, 0.6238, 0.7192], ["O", 0.505, 0.3164, 0.7715], ["Si", 0.0987, 0.186, 0.7949], ["O", 0.671, 0.8519, 0.6501], ["O", 0.2082, 0.9791, 0.9538], ["O", 0.6562, 0.4604, 0.5231], ["Si", 0.1501, 0.4313, 0.78], ["O", 0.7093, 0.7573, 0.8968], ["Ba", 0.5401, 0.7322, 0.8546], ["O", 0.3417, 0.9246, 0.7824], ["Ba", 0.0678, 0.6655, 0.5593], ["Ba", 0.2614, 0.5529, 0.4589], ["O", 0.0193, 0.1926, 0.8302], ["O", 0.2898, 0.5291, 0.9528], ["O", 0.7581, 0.517, 0.4675], ["Ba", 0.7291, 0.7416, 0.9611], ["O", 0.7706, 0.7609, 0.4399], ["O", 0.6273, 0.5965, 0.6787], ["Si", 0.5264, 0.5169, 0.6889], ["Si", 0.7565, 0.6515, 0.8024], ["Ba", 0.6434, 0.2773, 0.829], ["O", 0.7723, 0.0138, 0.6849], ["O", 0.5942, 0.5748, 0.5793], ["Si", 0.5883, 0.1591, 0.5382], ["Ba", 0.1458, 0.9157, 0.7479], ["N", 0.502, 0.283, 0.9506], ["O", 0.889, 0.3758, 0.9827], ["O", 0.018, 0.1842, 0.9625], ["Si", 0.6926, 0.5165, 0.5603], ["O", 0.0435, 0.7412, 0.7902], ["Si", 0.7065, 0.1778, 0.4688], ["Ba", 0.4883, 0.7801, 0.6907], ["O", 0.5142, 0.3485, 0.8823], ["O", 0.0615, 0.3223, 0.525], ["Ba", 0.8231, 0.2392, 0.9321]]}, "definitions": "The barrier for holes is the channel's valence edge less the insulator's, and that for electrons is the insulator's conduction edge less the channel's. By our own rule, the glass's valence edge passes over one filled level for every 20 anions, which in oxides usually puts it 0.2 to 0.7 eV under the highest, and with nitrogen can put it further. Its conduction edge passes over up to as many empty levels that are spread over fewer than ten atoms.", "run_times": ["r²SCAN and HSE06 on the channel's crystal in our DFT code (8 atoms): 64 s on 16 vCPUs (AMD EPYC).", "melt, quench and vibrations of the glass with PET-MAD, 6 runs (105 atoms): 956 to 3,351 s each on 4 vCPUs (AMD EPYC, Intel Xeon).", "r²SCAN relaxation of the glass in our DFT code, 6 runs (105 atoms): 312 to 780 s each on 16 vCPUs (Intel Xeon).", "levels of the glass in our DFT code, once with HSE06 and twice with dielectric-dependent PBE0, 6 runs (105 atoms): 253 to 724 s each on 16 vCPUs (AMD EPYC, Intel Xeon).", "melt and quench of the insulator on the channel with PET-MAD, 10 runs (251 atoms): 572 to 1,779 s each on 16 vCPUs (AMD EPYC, Intel Xeon).", "r²SCAN relaxation of the stack in our DFT code, 10 runs (251 atoms): 363 to 861 s each on 16 vCPUs (AMD EPYC, Intel Xeon)."]}